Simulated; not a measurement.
{"formula": "Pd9Te4", "space_group": "P2_1/c", "property": "surface energy and work function", "of": {"face": "(1 1 0)", "termination": "3 Pd, with Pd at 0.36 Å beneath it as cut"}, "method": {"name": "r²SCAN on a slab", "program": "dft", "known_error": "In our r²SCAN tests, work functions were 0.2 eV too low on average and up to 0.7 (37 faces of 16 crystals), and five elements' mean surface energies within 21% of measurement; compounds' are untested."}, "notes": ["The surface stress is rough: in our test on one face of a metal, it went from 0.8 to 1.9 N/m with the mesh and the thickness.", "The slab is bare and stoichiometric. A learned potential (PET-OMat) chose its cut and starting positions, from which r²SCAN relaxed it, with its middle held. A reconstruction may have been missed, and no other thickness was tried.", "The values leave out spin–orbit coupling."], "caution": "Some of these results are doubtful; see the notes after them.", "structure": {"cell": {"a": 7.517, "b": 14.083, "c": 8.956, "beta": 91.58}, "sites": [["Pd", "4e", -0.0042, 0.1325, 0.1923], ["Pd", "4e", 0.0854, 0.5639, 0.6064], ["Pd", "4e", 0.1524, 0.1708, 0.7015], ["Pd", "4e", 0.2269, 0.6929, 0.8241], ["Pd", "4e", 0.2897, 0.1778, 0.3948], ["Pd", "4e", 0.3348, 0.642, 0.1386], ["Pd", "4e", 0.3916, 0.0474, 0.1427], ["Pd", "4e", 0.4567, 0.0619, 0.6118], ["Pd", "4e", 0.4916, 0.6507, 0.6093], ["Te", "4e", 0.0417, 0.7487, 0.067], ["Te", "4e", 0.2062, 0.5053, 0.8882], ["Te", "4e", 0.253, 0.0041, 0.8537], ["Te", "4e", 0.4498, 0.2376, 0.142]], "relaxed_in": "r²SCAN", "starting_structure": "a measured one from the Crystallography Open Database", "slab": {"atoms": 104, "thickness_A": 13.3, "surface_cell": {"a": 8.96, "b": 15.96, "gamma": 89.3}}}, "values": {"surface_energy_J_per_m2": 0.72, "work_function_eV": 4.75, "tensile_surface_stress_averaged_over_directions_N_per_m": 1.3, "outer_atoms_move_out_from_slab_middle_A": {"Pd": {"least": -2.06, "greatest": -0.33}}}, "ground_state": {"method": "r²SCAN", "program": "dft", "energy_above_hull_meV_per_atom": 7, "magnetic_order": "none"}, "notes_on_the_results": {"notes": ["Relaxing forms new Pd–Te bonds of 2.68 Å in place of severed ones.", "It moves Pd atoms by up to 2.3 Å, so the values are of a face that has rearranged, and may no longer end as it was cut.", "The cut breaks 23.8 Pd–Pd (2.75 to 3.29 Å) and 14.0 Pd–Te (2.63 to 2.85 Å) bonds per nm², besides 1.4 Pd–Te (3.64 Å) contacts, for the two new faces together."]}, "run_times": {"this_property": ["The learned potential PET-OMat, first guess at the structure, which DFT may not use (52 atoms): 11 s on 4 vCPUs (AMD EPYC).", "The learned potential PET-OMat, screening and relaxations of candidate slabs, 3 runs (at most 112 atoms): from 2.8 min (1 face) to 13 min (11 faces) on 16 vCPUs (AMD EPYC), summing to 19 min.", "r²SCAN relaxation in a fixed cell, 2 runs (104 atoms, 15 k-points, cell with vacuum): 2.8 min (6 steps) and 6.4 min (5 steps) on 16 vCPUs.", "r²SCAN single point, 2 runs: 3.7 min (104 atoms, 28 k-points, cell with vacuum) and 5.5 min (52 atoms, 280 k-points) on 16 vCPUs (AMD EPYC).", "r²SCAN single point, 2 runs: 8 s (52 atoms, 256 k-points) and 10 s (104 atoms, 32 k-points, cell with vacuum) on one H100 GPU.", "r²SCAN relaxation in a fixed cell, 3 runs (cell with vacuum): from 6.3 min (52 atoms, 25 k-points, 10 steps) to 12 min (104 atoms, 15 k-points, 13 steps) on 16 vCPUs (AMD EPYC), summing to 27 min.", "r²SCAN single point, 4 runs: from 3.2 min (52 atoms, 56 k-points, cell with vacuum) to 7.1 min (104 atoms, 32 k-points, cell with vacuum) on 16 vCPUs (AMD EPYC), summing to 17 min.", "Together these used 22 vCPU-hours and 18 s of an H100.", "These runs were for 5 cuts of its faces together."]}}